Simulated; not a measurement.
{"formula": "NiInHfTe3", "space_group": "P2_1/m", "property": "electric field gradients and quadrupole couplings", "method": {"name": "r²SCAN+rVV10", "program": "our DFT code", "known_error": "In our tests on 74 crystals, 83 quadrupole couplings of various elements lay typically 10% from the measured ones, and within 25% four times in five, though small ones can be far off."}, "notes": ["The gradients are for atoms at rest. Vzz is the tensor's principal value of largest size. A coupling is the size of eQVzz/h, for the isotope's tabulated quadrupole moment Q (Stone, IAEA, INDC(NDS)-0833, 2021). A site's number counts its element's sites in the structure's order.", "Spin–orbit coupling is left out, which can move the gradients at and beside In, Hf and Te. In our tests it moved some heavy elements' by next to nothing, and Bi's in Bi₂Se₃ by over half.", "The gradient at Ni is less sure than the known error says. In our repeats of gradients over 0.3 × 10²¹ V/m² that passed our other checks, our DFT code's and VASP's sizes differed by over a quarter at 17 of 48 sites of Ni and 12 of 44 of Ir, against 4% of all others."], "caution": "Some of these results are doubtful; see the notes after them.", "structure": {"cell": {"a": 9.038, "b": 3.922, "c": 9.816, "beta": 111.5}, "sites": [["Ni", "2e", 0.0901, 0.25, 0.1054], ["In", "2e", 0.232, 0.25, 0.7503], ["Hf", "2e", 0.7047, 0.25, 0.6765], ["Te", "2e", 0.0873, 0.25, 0.3644], ["Te", "2e", 0.5447, 0.25, 0.3522], ["Te", "2e", 0.788, 0.25, 0.9805]], "relaxed_in": "r²SCAN+rVV10", "starting_structure": "a calculated one from the Alexandria database"}, "values": {"sites": {"Ni": {"Vzz_1e21_V_per_m2": 3.62, "asymmetry": 0.95, "isotope": "61Ni", "quadrupole_coupling_size_MHz": 14.2, "highest_NQR_line_MHz": 8.09}, "In": {"Vzz_1e21_V_per_m2": 3.58, "asymmetry": 0.49, "Vzz_axis": "at 82° to its shortest bond (to Te)", "isotope": "115In", "quadrupole_coupling_size_MHz": 66.9, "highest_NQR_line_MHz": 10.9}, "Hf": {"Vzz_1e21_V_per_m2": -5.78, "asymmetry": 0.11, "isotope": "177Hf", "quadrupole_coupling_size_MHz": 471, "highest_NQR_line_MHz": 101}, "Te1": {"Vzz_1e21_V_per_m2": -9.76, "asymmetry": 0.94}, "Te2": {"Vzz_1e21_V_per_m2": 9.35, "asymmetry": 0.48}, "Te3": {"Vzz_1e21_V_per_m2": 14.2, "asymmetry": 0.91}}}, "ground_state": {"method": "r²SCAN+rVV10", "program": "our DFT code", "energy_above_hull_meV_per_atom": 143, "magnetic_order": "none"}, "notes_on_the_results": {"notes": ["By Löwdin's projections, In's p orbital along the axis of Vzz holds 0.37 electrons, and the two across it 0.42 each on average. These counts move charge from anions to cations, so they compare only between sites with like neighbours, and to about 0.03 electron. In our tests an imbalance of under 0.2 electron followed the gradient poorly.", "At Ni, Hf, Te1, Te2 and Te3, a coarser mesh of k-points may change the gradient by up to a quarter, or by 0.04 × 10²¹ V/m² where it is small.", "Where the asymmetry is near 1, Vzz's sign and axis say little."]}, "run_times": {"this_property": ["Our DFT code, r²SCAN+rVV10 single point with electric field gradients, 2 runs (12 atoms): 33 s (280 k-points) and 54 s (588 k-points) on 16 vCPUs (Intel Xeon).", "Our DFT code, r²SCAN+rVV10 single point (12 atoms, 280 k-points): 63 s on 16 vCPUs (Intel Xeon).", "Together these used 40 vCPU-minutes."]}}